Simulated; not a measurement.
{"subject": "A step of wet etching: the Si–N bond of Si(OSiH₃)₂(OH)–NHSiH₃, attacked in water by H₃O⁺ (hydrolysis), with 3 further water molecules", "context": "The cluster is a free molecule that stands for one site of silicon oxynitride, with no lattice to hold it. The etchant is met in acid baths. Clusters and etchants are crossed systematically, so this needn't be a workable etch, and one step's rate isn't a film's etch rate.", "cluster_smiles": "O[Si:1](O[SiH3])(O[SiH3])[NH:2][SiH3]", "etchant_smiles": "[OH3+:3]", "numbered_atoms": "1 is the centre, 2 leaves it, and 3 or an atom like it attacks. Protons on N, O, S and halogens are free to move, so the names are of the starting forms.", "total_charge": 1, "method": {"search": "A learned potential (OrbMol-v2), with a correction for the solvent that we fitted to DFT, searched at random for the complexes, intermediates and saddles, with protons passing directly or by way of the other molecules. It kept only paths on which the named etchant breaks the named bond, though a water may bind the centre too, and which leave the cluster's other bonds whole. So an attack by another of the molecules, on another bond or on a capping group may be faster. Most of that search ran on a quicker network that we taught to copy the potential, which then refined the lowest. All structures are closed shells, so no path by way of radicals, or of the solid's own electrons and holes, was searched.", "structures_and_vibrations": "B3LYP-D4 in PySCF, in a C-PCM continuum of water with SMD's radii (but at least 2 Å for metals), then converged the lowest candidates, followed each saddle downhill to both its ends by relaxations in short steps, and gave the vibrations, by differences of its forces. Its basis is def2-SVP on H to F, and def2-TZVP on heavier atoms without the main groups' f functions, with diffuse functions on N, chalcogens and halogens. Every structure, vibration and energy here is from DFT or beyond. ", "energies": "Final energies are single points by PySCF, in the def2-TZVPD basis with density fitting, in SMD's continuum of water at 25 °C, with SMD18's radii for Br and I and at least 2 Å for each metal. Elements past Kr have def2's scalar-relativistic core potentials, and there is no other relativity, no spin–orbit coupling and no counterpoise correction. The second continuum is C-PCM, with 1.2 times the van der Waals radii (1.32 Å for H, and at least 2.4 Å for metals) and no surface tensions. The values in a vacuum are on the same structures. There most ions with two or more negative charges don't bind their last electrons, which only the basis holds in. CCSD(T) is a composite estimate of its basis limit in a vacuum, with ωB97M-V's solvation energy added: Hartree–Fock in quadruple zeta, MP2's correlation extrapolated from triple and quadruple zeta (both by PySCF), and Psi4's DLPNO-CCSD(T) less its local MP2 in triple zeta, with its normal cut-offs, but for a tight one on pairs and looser ones on triples. The bases are jun-cc-pV(n+d)Z for H, B to F and Al to Cl, cc-pwCVnZ for the d block, and aug-cc-pwCVnZ less its highest diffuse shell for the heavier p block, with core potentials from Cu on. The d block's outer cores and the heavier p block's d shells are correlated, and other cores are frozen. On 14 small reactions of ours, the local approximation was 0.014 eV (0.6% of their mean size) from canonical CCSD(T) on average, and at most 0.04 eV (3%), and bound every complex a little too weakly.", "charges_and_bond_orders": "Charges, Wiberg's bond orders (both in intrinsic atomic orbitals) and frontier levels are ωB97M-V's in SMD. Atoms are numbered by their lines in that point's own structure, and angles are in degrees.", "free_energies": "A free energy adds to each method's energy the zero-point and thermal terms of a rigid rotor and harmonic oscillator, with Grimme's free-rotor entropy for soft modes, at 1 mol/L. Each state is the lowest arrangement that was found for it, with no symmetry number or entropy of conformers, so values are for one bond. Changes of conformer and of hydrogen bonds, the moves of protons away from an intermediate's centre or within the reactants' and products' complexes, and a metal's uptake of water are all taken to be fast.", "barriers_and_rates": "The barrier is the largest rise in free energy along the path, from the separate reactants, their complex, or any intermediate that is reached before that rise's top. B3LYP-D4, with estimated thermal terms, judges which minima off the path are so reached. But where such a minimum seemed deep enough to raise the barrier, and its way in lay within about 30 kJ/mol of that top, ωB97M-V at 25 °C settles it for all methods. Every method's barrier is along the path that is lowest by ωB97M-V, which needn't be its own lowest. Rates are Eyring's, with no tunnelling or recrossing. The continuum is that of pure water at 25 °C at every temperature, which is a rough stand-in for a hot or concentrated bath, and its own entropy is counted in the energy. Bringing molecules together costs a gas's entropy here, so a barrier from the separate reactants probably grows too fast with temperature, by roughly 15 kJ/mol in 100 K, and these rates give no reliable activation energy."}, "known_errors": "These calculations missed their check against measurements, in every method. On 31 measured rates of molecules in water, ωB97M-V's barriers are 13 kJ/mol (17%) off on average, which is over a hundredfold in rate. It orders 49 of 53 clearly different pairs of molecules' rates rightly, but its differences are about as far off as the measured ones are large. Against 19 etch rates of Si, Ge and their compounds, each taken as one site's barrier, it's 27 kJ/mol (30%) off, and orders only 16 of 21 clear pairs rightly, so it doesn't predict selectivities. Its 22 activation energies are 30 kJ/mol (51%) too low on average. No molecule tested an oxidation, fluoride's attack on Si, or any bond of Si or Ge but Si–O, and nothing tested HfO₂, ZrO₂, a low-k film or any III–V compound but AlN. For Si–N bonds, ωB97M-V's barriers are 38 kJ/mol (40%) too low on average against six etch rates of silicon nitride, and they wrongly make it faster than silica in dilute HF. Water's own path also runs in such a bath, so a barrier above water's doesn't mean that this etchant slows the step. In our own tests, three new searches in place of the one, with an earlier and less thorough way of following them up, moved 102 barriers by 4 kJ/mol (6%) on average, 13 of them by over 10, and by at most 26. Converging and vibrating the structures again in a triple-zeta basis on every atom moved 21 smaller cases' barriers by 1.2 kJ/mol (1.4%) on average, and by at most 4. The forces leave out the grid's response. Adding it, on a finer grid, moved 34 structures' free energies by 0.3 kJ/mol on average (0.4% of a typical barrier), and by at most 3.", "separate_reactants": {"about": "The zero of every level is the cluster alone at 1 mol/L, and the etchant together with its waters at 1 mol/L, each in the continuum.", "cluster": {"centre": "Si2", "centre's_charge": 1.91, "centre's_neighbours": [{"atoms": "Si2–N3", "group": "NH(Si), which leaves", "length_ang": 1.701, "bond_order": 0.78, "charge": -1.21, "hydrogen_bonds_accepted": 0}, {"atoms": "Si2–O1", "group": "OH", "length_ang": 1.638, "bond_order": 0.76, "charge": -0.9, "hydrogen_bonds_accepted": 0, "angle_from_the_leaving_atom": 113}, {"atoms": "Si2–O5", "group": "O(Si)", "length_ang": 1.63, "bond_order": 0.71, "charge": -1.02, "hydrogen_bonds_accepted": 0, "angle_from_the_leaving_atom": 105}, {"atoms": "Si2–O7", "group": "O(Si)", "length_ang": 1.63, "bond_order": 0.72, "charge": -1.02, "hydrogen_bonds_accepted": 0, "angle_from_the_leaving_atom": 114}], "highest_filled_eV": -9.947, "lowest_empty_eV": 0.745}, "etchant_with_its_waters": {"molecules": "H₃O⁺ + 3 H₂O", "highest_filled_eV": -12.24, "imaginary_modes_counted_as_real_per_cm": ["30i"]}}, "mechanism": "associative: the centre takes a new group, and the bond breaks afterwards", "lowest_path_found": [{"point": "the reactants' complex", "molecules": "Si₄H₁₂NO₃⁺ + 4 H₂O", "free_energy_at_25_C_kJ_per_mol": {"ωB97M-V": 32.4, "PBE0-D3(BJ)": 25.9, "r²SCAN-D4": 29.8, "LC-ωPBE-D3(BJ)": 31.5, "ωB97M-V in C-PCM": 26.6}, "energy_without_thermal_terms_by_ωB97M-V_kJ_per_mol": -37.6, "centre": "Si2", "centre's_charge": 1.93, "centre's_neighbours": [{"atoms": "Si2–N7", "group": "NH₂(Si), which leaves", "length_ang": 1.81, "bond_order": 0.57, "charge": -0.99, "hydrogen_bonds_accepted": 0}, {"atoms": "Si2–O1", "group": "OH", "length_ang": 1.604, "bond_order": 0.84, "charge": -0.92, "hydrogen_bonds_accepted": 0, "angle_from_the_leaving_atom": 109}, {"atoms": "Si2–O3", "group": "O(Si)", "length_ang": 1.604, "bond_order": 0.76, "charge": -1.01, "hydrogen_bonds_accepted": 0, "angle_from_the_leaving_atom": 104}, {"atoms": "Si2–O5", "group": "O(Si)", "length_ang": 1.607, "bond_order": 0.76, "charge": -1.01, "hydrogen_bonds_accepted": 0, "angle_from_the_leaving_atom": 105}]}, {"point": "saddle 1", "what": "Between the two ends of its descents, Si2–O10 forms.", "unstable_mode_per_cm": "112i", "that_mode_mostly_changes": ["Si2–O10"], "free_energy_at_25_C_kJ_per_mol": {"ωB97M-V": 47.6, "PBE0-D3(BJ)": 53.6, "r²SCAN-D4": 49.7, "LC-ωPBE-D3(BJ)": 52.3, "ωB97M-V in C-PCM": 43.8}, "energy_without_thermal_terms_by_ωB97M-V_kJ_per_mol": -32.7, "centre": "Si2", "centre's_charge": 1.89, "centre's_neighbours": [{"atoms": "Si2–N7", "group": "NH₂(Si), which leaves", "length_ang": 1.876, "bond_order": 0.51, "charge": -0.94, "hydrogen_bonds_accepted": 0}, {"atoms": "Si2–O1", "group": "OH", "length_ang": 1.615, "bond_order": 0.81, "charge": -0.9, "hydrogen_bonds_accepted": 1, "angle_from_the_leaving_atom": 96}, {"atoms": "Si2–O3", "group": "O(Si)", "length_ang": 1.614, "bond_order": 0.73, "charge": -1.01, "hydrogen_bonds_accepted": 0, "angle_from_the_leaving_atom": 95}, {"atoms": "Si2–O5", "group": "O(Si)", "length_ang": 1.61, "bond_order": 0.76, "charge": -1.0, "hydrogen_bonds_accepted": 0, "angle_from_the_leaving_atom": 99}, {"atoms": "Si2–O10", "group": "OH₂", "length_ang": 2.392, "bond_order": 0.18, "charge": -0.73, "hydrogen_bonds_accepted": 0, "angle_from_the_leaving_atom": 177}]}, {"point": "intermediate 1", "what": "an adduct", "molecules": "Si₄H₁₄NO₄⁺ + 3 H₂O", "free_energy_at_25_C_kJ_per_mol": {"ωB97M-V": 29.4, "PBE0-D3(BJ)": 32.8, "r²SCAN-D4": 29.7, "LC-ωPBE-D3(BJ)": 30.9, "ωB97M-V in C-PCM": 28.4}, "energy_without_thermal_terms_by_ωB97M-V_kJ_per_mol": -54.4, "centre": "Si2", "centre's_charge": 1.86, "centre's_neighbours": [{"atoms": "Si2–N7", "group": "NH₂(Si), which leaves", "length_ang": 1.954, "bond_order": 0.44, "charge": -0.93, "hydrogen_bonds_accepted": 0}, {"atoms": "Si2–O1", "group": "OH", "length_ang": 1.638, "bond_order": 0.79, "charge": -0.91, "hydrogen_bonds_accepted": 0, "angle_from_the_leaving_atom": 89}, {"atoms": "Si2–O3", "group": "O(Si)", "length_ang": 1.643, "bond_order": 0.69, "charge": -1.02, "hydrogen_bonds_accepted": 0, "angle_from_the_leaving_atom": 89}, {"atoms": "Si2–O5", "group": "O(Si)", "length_ang": 1.639, "bond_order": 0.69, "charge": -1.02, "hydrogen_bonds_accepted": 0, "angle_from_the_leaving_atom": 90}, {"atoms": "Si2–O11", "group": "OH₂", "length_ang": 1.902, "bond_order": 0.41, "charge": -0.7, "hydrogen_bonds_accepted": 0, "angle_from_the_leaving_atom": 178}]}, {"point": "saddle 2", "what": "Between the two ends of its descents, Si2–N7 breaks and H25 moves from O1 to O9.", "unstable_mode_per_cm": "162i", "that_mode_mostly_changes": ["Si2–N7"], "free_energy_at_25_C_kJ_per_mol": {"ωB97M-V": 45.9, "PBE0-D3(BJ)": 46.2, "r²SCAN-D4": 42.4, "LC-ωPBE-D3(BJ)": 47.0, "ωB97M-V in C-PCM": 43.3}, "energy_without_thermal_terms_by_ωB97M-V_kJ_per_mol": -22.3, "centre": "Si2", "centre's_charge": 1.92, "centre's_neighbours": [{"atoms": "Si2–N7", "group": "NH₂(Si), which leaves", "length_ang": 2.524, "bond_order": 0.18, "charge": -0.98, "hydrogen_bonds_accepted": 0}, {"atoms": "Si2–O1", "group": "OH₂", "length_ang": 1.741, "bond_order": 0.54, "charge": -0.73, "hydrogen_bonds_accepted": 0, "angle_from_the_leaving_atom": 179}, {"atoms": "Si2–O3", "group": "O(Si)", "length_ang": 1.61, "bond_order": 0.75, "charge": -1.0, "hydrogen_bonds_accepted": 0, "angle_from_the_leaving_atom": 81}, {"atoms": "Si2–O5", "group": "O(Si)", "length_ang": 1.608, "bond_order": 0.75, "charge": -1.01, "hydrogen_bonds_accepted": 0, "angle_from_the_leaving_atom": 84}, {"atoms": "Si2–O12", "group": "OH", "length_ang": 1.639, "bond_order": 0.76, "charge": -0.87, "hydrogen_bonds_accepted": 1, "angle_from_the_leaving_atom": 83}], "other_changing_bonds": [{"atoms": "O1–H25", "length_ang": 1.054, "bond_order": 0.59}, {"atoms": "O9–H25", "length_ang": 1.45, "bond_order": 0.23}], "other_imaginary_modes_counted_as_real_per_cm": ["23i"]}, {"point": "the products' complex", "molecules": "Si₃H₈O₄ + SiH₆N⁺ + 3 H₂O", "free_energy_at_25_C_kJ_per_mol": {"ωB97M-V": -26.4, "PBE0-D3(BJ)": -28.5, "r²SCAN-D4": -29.8, "LC-ωPBE-D3(BJ)": -24.2, "ωB97M-V in C-PCM": -34.1}, "energy_without_thermal_terms_by_ωB97M-V_kJ_per_mol": -103.4, "centre": "Si2", "centre's_charge": 1.93, "centre's_neighbours": [{"atoms": "Si2–N7", "group": "NH₃(Si), which leaves", "length_ang": 3.658, "bond_order": 0, "charge": -0.79, "hydrogen_bonds_accepted": 0}, {"atoms": "Si2–O1", "group": "OH", "length_ang": 1.626, "bond_order": 0.78, "charge": -0.93, "hydrogen_bonds_accepted": 0}, {"atoms": "Si2–O3", "group": "O(Si)", "length_ang": 1.636, "bond_order": 0.7, "charge": -1.02, "hydrogen_bonds_accepted": 0}, {"atoms": "Si2–O5", "group": "O(Si)", "length_ang": 1.619, "bond_order": 0.74, "charge": -1.01, "hydrogen_bonds_accepted": 0}, {"atoms": "Si2–O11", "group": "OH", "length_ang": 1.634, "bond_order": 0.75, "charge": -0.91, "hydrogen_bonds_accepted": 1}]}], "barrier": {"at_25_C_kJ_per_mol": {"ωB97M-V": 47.6, "PBE0-D3(BJ)": 53.6, "r²SCAN-D4": 49.7, "LC-ωPBE-D3(BJ)": 52.3, "ωB97M-V in C-PCM": 43.8}, "range_over_the_methods_kJ_per_mol": 9.8, "that_range_as_percent_of_ωB97M-V's_barrier": 21, "by_ωB97M-V_it_runs": "from the separate reactants to saddle 1", "its_parts_by_ωB97M-V_kJ_per_mol": {"energy_in_a_vacuum": -93.5, "the_continuum": 60.8, "zero_point_energy": 18.8, "thermal_enthalpy": -4.6, "minus_T_times_entropy": 66.1}, "the_same_rise_by_the_structures'_B3LYP-D4_kJ_per_mol": 53.7}, "rates": [{"celsius": 25, "barrier_by_ωB97M-V_kJ_per_mol": 47.6, "log10_of_the_rate_per_second_with_1_mol_per_L_of_etchant": {"ωB97M-V": 4.5, "PBE0-D3(BJ)": 3.4, "r²SCAN-D4": 4.1, "LC-ωPBE-D3(BJ)": 3.6, "ωB97M-V in C-PCM": 5.1}, "log10_of_the_dilute_rate_constant_from_the_separate_reactants_by_ωB97M-V_L_per_mol_s": 4.5}, {"celsius": 80, "barrier_by_ωB97M-V_kJ_per_mol": 59.1, "log10_of_the_rate_per_second_with_1_mol_per_L_of_etchant": {"ωB97M-V": 4.1, "PBE0-D3(BJ)": 3.2, "r²SCAN-D4": 3.8, "LC-ωPBE-D3(BJ)": 3.4, "ωB97M-V in C-PCM": 4.7}}, {"celsius": 160, "barrier_by_ωB97M-V_kJ_per_mol": 75.5, "log10_of_the_rate_per_second_with_1_mol_per_L_of_etchant": {"ωB97M-V": 3.8, "PBE0-D3(BJ)": 3.1, "r²SCAN-D4": 3.6, "LC-ωPBE-D3(BJ)": 3.3, "ωB97M-V in C-PCM": 4.3}}], "net_reaction": {"about": "That bond's reaction with the neutral reagent, between separate molecules in the continuum with no explicit water, each at 1 mol/L but for water, which is pure. Against eight measured equilibria, ωB97M-V's net reactions are 28 kJ/mol (109%) too favourable for the four in which HF replaces a borate's OH, and 6 (47%) off on average for the rest.", "smiles": "O + O[Si](N[SiH3])(O[SiH3])O[SiH3] >> N[SiH3] + O[Si](O)(O[SiH3])O[SiH3]", "free_energy_at_25_C_kJ_per_mol": {"ωB97M-V": -36.1, "PBE0-D3(BJ)": -32.4, "r²SCAN-D4": -39.0, "LC-ωPBE-D3(BJ)": -30.1, "CCSD(T)": -35.6, "ωB97M-V in C-PCM": -40.8}, "energy_without_thermal_terms_by_ωB97M-V_kJ_per_mol": -17.5}, "other_saddles_or_held_points": {"about": "These are the structures' own B3LYP-D4 energies, with no thermal terms, above the reactants' complex. None is on the paths above.", "list": [{"between": ["intermediate 1", "an adduct"], "is_a_saddle": true, "energy_kJ_per_mol": 21.6, "changing_bonds_ang": ["O–H 1.25", "O–H 1.17"]}, {"between": ["the products' complex", "an adduct"], "is_a_saddle": true, "energy_kJ_per_mol": 29.2, "changing_bonds_ang": ["Si–N 2.35"]}]}, "starts_in_the_search": 10006, "series": ["Si(OH)–NHSiH₃, with NHSiH₃ or OSiH₃ on the centre, in which what changes is the number of OSiH₃ groups on the centre", "Si(OSiH₃)₂(OH)–NHSiH₃ with each etchant"], "structures_ang": {"the separate cluster": ["O -2.642 -0.299 -0.688", "Si -1.043 -0.126 -0.378", "N -0.275 1.007 -1.388", "Si 0.816 2.270 -0.908", "O -0.769 0.400 1.140", "Si -0.181 0.034 2.635", "O -0.471 -1.644 -0.534", "Si 0.899 -2.505 -0.849", "H -3.190 0.500 -0.712", "H -0.459 0.936 -2.390", "H 0.129 3.364 -0.174", "H 1.883 1.741 -0.023", "H 1.424 2.828 -2.140", "H 0.655 1.166 3.096", "H 0.636 -1.202 2.563", "H -1.313 -0.168 3.570", "H 1.018 -2.733 -2.309", "H 0.794 -3.804 -0.147", "H 2.089 -1.764 -0.366"], "the reactants' complex": ["O 0.269 1.392 1.306", "Si 0.942 0.080 0.672", "O 1.698 -0.775 1.799", "Si 3.016 -1.299 2.652", "O 1.878 0.349 -0.607", "Si 2.496 1.271 -1.831", "N -0.357 -1.023 0.066", "Si -0.053 -2.825 0.073", "O -2.841 -0.342 1.253", "O -0.994 3.053 -0.262", "O -2.985 1.319 -0.952", "O -1.231 -0.194 -2.429", "H -0.195 2.061 0.709", "H 2.838 -2.745 2.906", "H 3.083 -0.555 3.929", "H 4.239 -1.060 1.853", "H 2.605 2.678 -1.380", "H 3.829 0.732 -2.176", "H 1.588 1.183 -2.998", "H -1.243 -0.830 0.598", "H 1.293 -3.022 -0.496", "H -1.110 -3.415 -0.770", "H -0.144 -3.265 1.476", "H -2.813 0.101 2.117", "H -0.609 -0.726 -0.922", "H -3.488 -1.058 1.355", "H -0.478 3.267 -1.055", "H -1.753 2.504 -0.582", "H -3.881 1.605 -1.187", "H -3.075 0.748 -0.152", "H -1.914 0.414 -2.058", "H -0.611 0.377 -2.909"], "saddle 1": ["O -0.444 -0.658 -1.331", "Si -0.472 0.695 -0.449", "O -0.487 0.563 1.160", "Si 0.312 0.538 2.606", "O 0.052 2.077 -1.089", "Si 1.002 3.422 -0.941", "N -2.317 0.987 -0.621", "Si -3.404 0.090 0.554", "O 1.680 -1.793 -2.412", "O 1.868 0.326 -0.113", "O 2.237 -2.345 0.236", "O -0.405 -2.993 0.422", "H 0.383 -1.041 -1.752", "H -0.726 0.551 3.661", "H 1.174 1.734 2.728", "H 1.123 -0.694 2.715", "H 2.346 3.133 -1.489", "H 1.106 3.800 0.487", "H 0.358 4.506 -1.714", "H -2.497 1.998 -0.525", "H -2.876 -1.281 0.655", "H -3.351 0.833 1.823", "H -4.753 0.118 -0.047", "H 1.425 -2.559 -2.950", "H -2.597 0.773 -1.589", "H 2.069 -2.168 -1.591", "H 2.078 -0.618 0.098", "H 2.409 0.524 -0.892", "H 2.866 -2.793 0.821", "H 1.336 -2.687 0.463", "H -0.864 -2.784 1.251", "H -0.628 -2.252 -0.176"], "intermediate 1": ["O 1.146 0.533 1.411", "Si 0.687 -0.057 -0.046", "O 0.222 -1.623 -0.224", "Si -0.993 -2.649 -0.657", "O 0.745 0.907 -1.369", "Si -0.011 1.363 -2.757", "N 2.538 -0.604 -0.355", "Si 2.811 -1.749 -1.731", "O -1.502 2.971 0.683", "O -0.675 1.797 3.037", "O -1.132 0.438 0.204", "O -2.289 -0.396 2.452", "H 0.499 0.997 1.995", "H -0.379 -3.964 -0.948", "H -1.686 -2.140 -1.863", "H -1.964 -2.787 0.454", "H -0.972 2.457 -2.476", "H -0.734 0.210 -3.345", "H 1.023 1.842 -3.702", "H 2.892 -1.028 0.512", "H 2.638 -3.114 -1.203", "H 4.193 -1.536 -2.212", "H 1.836 -1.435 -2.791", "H 3.102 0.247 -0.473", "H -0.855 3.561 0.265", "H -1.188 2.847 1.607", "H -0.445 2.034 3.948", "H -1.332 1.069 3.096", "H -1.594 0.051 1.003", "H -1.294 1.437 0.273", "H -3.259 -0.403 2.450", "H -2.027 -1.279 2.762"], "saddle 2": ["O -0.766 1.516 0.372", "Si 0.073 0.119 -0.241", "O -0.692 -0.030 -1.649", "Si -2.038 0.077 -2.599", "O -0.315 -0.885 0.954", "Si -0.035 -1.908 2.212", "N 1.311 -1.888 -1.141", "Si 0.202 -3.147 -1.675", "O -0.319 2.158 2.749", "O 2.316 1.741 2.355", "O -0.896 3.551 -1.163", "O 1.572 0.781 -0.241", "H -0.831 2.357 -0.213", "H -2.755 1.341 -2.308", "H -2.922 -1.078 -2.322", "H -1.596 0.055 -4.010", "H 0.483 -1.135 3.365", "H -1.317 -2.556 2.565", "H 0.958 -2.931 1.808", "H 1.888 -1.538 -1.912", "H -0.858 -3.308 -0.655", "H 0.884 -4.452 -1.862", "H -0.383 -2.713 -2.962", "H 1.960 -2.199 -0.412", "H -0.633 1.786 1.383", "H -0.704 1.531 3.382", "H 0.665 2.007 2.779", "H 2.713 1.004 2.845", "H -1.793 3.676 -1.515", "H -0.677 4.388 -0.722", "H 2.312 0.276 -0.608", "H 2.195 1.403 1.443"], "the products' complex": ["O -1.934 -1.261 0.792", "Si -0.504 -0.658 1.279", "O 0.706 -1.032 0.244", "Si 1.321 -2.298 -0.628", "O -0.176 -1.308 2.726", "Si 0.915 -2.068 3.702", "N 0.921 1.957 -0.845", "Si 2.674 1.433 -0.756", "O -2.831 2.098 0.695", "O -2.875 0.190 -1.295", "O -0.529 0.974 1.355", "O -0.598 0.572 -2.803", "H -2.352 -0.830 0.003", "H 2.783 -2.351 -0.409", "H 1.033 -2.071 -2.064", "H 0.692 -3.564 -0.181", "H 1.530 -1.076 4.614", "H 0.198 -3.098 4.486", "H 1.965 -2.703 2.869", "H 0.394 1.684 0.019", "H 3.454 2.557 -1.308", "H 2.965 1.188 0.666", "H 2.789 0.226 -1.590", "H -2.730 3.005 0.366", "H -2.979 1.542 -0.105", "H 0.811 2.973 -0.955", "H -2.119 0.311 -1.919", "H 0.405 1.505 -1.639", "H -1.399 1.447 1.193", "H -0.723 1.020 -3.655", "H -3.631 -0.090 -1.833", "H -0.173 -0.274 -3.025"]}, "run_times": ["search by a learned potential (OrbMol-v2) plus a model of solvation (32 atoms): 721 s on 32 vCPUs (AMD EPYC).", "convergence of saddles, with the descents to their ends, by B3LYP-D4 in C-PCM water, in PySCF, 4 runs (32 atoms): 877 to 1,409 s each on 16 vCPUs (AMD EPYC).", "relaxation of the lowest candidates by B3LYP-D4 in C-PCM water, in PySCF, 3 runs (32 atoms): 458 to 804 s each on 16 vCPUs (AMD EPYC).", "vibrations by B3LYP-D4 in C-PCM water, in PySCF, 5 runs (32 atoms): 717 to 975 s each on 32 vCPUs (AMD EPYC).", "def2-TZVPD single points in PySCF, in four functionals in SMD water, and in ωB97M-V also in C-PCM and a vacuum, 7 runs (32 atoms): 618 to 885 s each on 8 vCPUs (AMD EPYC, Intel Xeon).", "search by a learned potential (OrbMol-v2) plus a model of solvation, 3 runs (13 to 19 atoms): 133 to 310 s each on 16 vCPUs (AMD EPYC, Intel Xeon).", "relaxation of the lowest candidates by B3LYP-D4 in C-PCM water, in PySCF (19 atoms): 233 s on 8 vCPUs (Intel Xeon).", "vibrations by B3LYP-D4 in C-PCM water, in PySCF, 2 runs (15 to 19 atoms): 145 to 247 s each on 16 vCPUs (AMD EPYC).", "relaxation of the lowest candidates by B3LYP-D4 in C-PCM water, in PySCF, 4 runs (3 to 15 atoms): 17 to 315 s each on 4 vCPUs (AMD EPYC, Intel Xeon).", "vibrations by B3LYP-D4 in C-PCM water, in PySCF, 3 runs (3 to 13 atoms): 7 to 149 s each on 4 vCPUs (AMD EPYC, Intel Xeon).", "search by a learned potential (OrbMol-v2) plus a model of solvation, 2 runs (3 to 7 atoms): 10 to 22 s each on 4 vCPUs (AMD EPYC).", "def2-TZVPD single points in PySCF, in four functionals in SMD water, and in ωB97M-V also in C-PCM and a vacuum, 5 runs (3 to 19 atoms): 18 to 361 s each on 4 vCPUs (AMD EPYC)."]}